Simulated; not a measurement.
{"formula": "CuAlTeS", "space_group": "Cc", "property": "point defect", "of": {"defect": "F on S's site"}, "method": {"name": "HSE06 supercell at one k-point, with the atoms held where r²SCAN left them after a search in PBEsol, and corrected for its size", "program": "VASP 6.6.1, with our DFT code for the band gap and the permittivities, and pydefect 0.10.1 for the correction"}, "notes": ["Charges from +1 to −1 were calculated, in a supercell of 48 atoms whose images lie 10.5 Å apart. There, at one mean-value k-point, away from Γ, VASP relaxed eleven defect structures with PBEsol, and then, with r²SCAN, the best at each charge that the defect held. A relaxation stops, often at its first step in the second functional, once it is predicted to gain under 4 meV more in the first or 8 meV in the second, and that gain is counted. One that runs out of steps may have up to 50 meV left. The size correction (after Kumagai and Oba) uses a static permittivity of 9.3 to 9.8 by axis.", "Only the nearest neighbours are listed, so longer bonds may be left out.", "The remaining notes are on the crystal's structure and ground state.", "r²SCAN puts Cu's and Ag's filled d levels too high, so such a compound's gap is typically 0.6 to 1.1 eV too narrow, and can close."], "caution": "Some of these results are doubtful; see the notes after them.", "structure": {"cell": {"a": 8.003, "b": 8.001, "c": 6.83, "beta": 124.73}, "sites": [["Cu", "4a", 0, 0.1511, 0], ["Al", "4a", 0.0449, 0.3941, 0.4986], ["Te", "4a", 0.148, 0.121, 0.7497], ["S", "4a", 0.15, 0.3788, 0.249]], "relaxed_in": "r²SCAN", "starting_structure": "a calculated one from the Open Quantum Materials Database"}, "values": {"host_band_gap_eV": 2.48, "stable_charges": [1, -1], "transition_levels": [{"charges": "+1/-1", "above_valence_band_eV": 1.36, "below_conduction_band_eV": 1.12}]}, "ground_state": {"method": "r²SCAN", "program": "our DFT code", "energy_above_hull_meV_per_atom": 45, "magnetic_order": "none"}, "notes_on_the_results": {"notes": ["VASP then ran HSE06 on three of the defect's structures and on the perfect cell, with the atoms held. Those are the states that were stable in r²SCAN or might become so, and the hybrid hasn't tested any other charge. The valence-band top is the perfect cell's highest level, moved by r²SCAN's step from its k-point to the true top, and the gap of 2.5 eV is HSE06's by our DFT code. These values leave out spin–orbit coupling, which narrows the ground state's gap by 0.02 eV.", "As the Fermi level rises through the gap, the defect's charge goes from +1 to −1. (+1/−1) lies 1.36 eV above the valence-band top and 1.12 eV below the conduction-band bottom. It takes more than one electron at once (negative U), and there the charge 0 lies 0.27 eV higher.", "Counting from the valence-band top, the study from r²SCAN's energies, in the same gap, has (+1/−1) at 1.40 eV.", "At a charge of +1, it has 2 Al at 1.86 to 1.88 Å, where S had 2 Al at 2.30 Å and 2 Cu at 2.31 Å (of which 2 Cu are now 3.71 to 3.76 Å away), and lies 0.9 Å off the site, and 2 Cu atoms have moved 0.8 to 0.9 Å away from the defect's site. At a charge of −1, it has 1 Al at 1.68 Å and 1 Cu at 2.45 Å, where S had 2 Al at 2.30 Å and 2 Cu at 2.31 Å (of which 1 Cu is now 3.09 Å away and 1 Al is now 3.09 Å away), and lies 1.3 Å off the site.", "HSE06 often makes so wide a gap too narrow, by a few tenths of an eV or, in the widest, by over 2 eV, so levels may lie further from one edge or both than is given, and one just inside the true gap may be missed."], "on_the_method": {"known_error": "Twenty donors' levels were 0.13 eV from measured ones on average, but the eight deeper than 0.1 eV were 0.3 off and the worst 1.2."}}, "run_times": {"this_property": ["Our DFT code, r²SCAN single point (8 atoms, 60 k-points): 6 s on 4 vCPUs (AMD EPYC 9R45).", "Our DFT code, HSE06 single point with band energies (8 atoms, 60 k-points, bands at 2 k-points): 96 s on 16 vCPUs (Intel Xeon).", "Our DFT code, r²SCAN single point with band energies (8 atoms, 5×5×5 k-mesh, bands at 4 k-points): 8 s on 4 vCPUs (AMD EPYC 9R45).", "Our DFT code, r²SCAN DFPT Γ-point phonons, permittivity and Born charges with their ground state (8 atoms, 80 k-points, 288-point k-mesh for the density and further k-points of its own for the field's response): 86 s on 16 vCPUs (AMD EPYC).", "pydefect, finite-size charge corrections, 12 runs: 2 s each on 4 vCPUs (AMD EPYC), summing to 24 s.", "Its runs, timed or not, include those on the perfect crystal, and the semilocal search for the defect's structures."]}}